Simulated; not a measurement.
{"formula": "Ni7Al", "space_group": "Fm-3m", "property": "optical response and colour of a metal", "method": {"name": "r²SCAN", "program": "dft", "known_error": "In our tests on 21 metals, its reflectance near 633 nm missed the measured one by 4 percentage points in the median, but by 19 to 28 in copper, TiN and AuAl₂, and in an earlier test by 38 in VN."}, "notes": ["The spectrum is that of independent particles, without local fields or spin–orbit coupling. The free electrons' damping isn't calculated, but taken as 0.1 eV. The transitions between bands are smeared by 0.1 eV, and their lifetimes, which would smooth peaks and dips, are left out.", "A reflectance is a flat surface's at normal incidence, and the colour is that of its mirror reflection in daylight. They and ε are means over polarisations. The film is free-standing and has that mean ε, and the sunlight is AM1.5G. The sphere is far smaller than the wavelength, and a value for a range is a mean over photon energy.", "These are the figures of the magnetic order that is given, and can change much with that order. The plasma energy and colour can be far off if the moments are false.", "The lowest plasmon is taken as the first energy at which ε₁ rises through zero with an ε₂ under 2, or under 5 if that zero is sharp.", "The remaining notes are on the crystal's structure and ground state.", "r²SCAN can give a metal moments that are too large, or that the real one lacks, and can choose the wrong order."], "caution": "The crystal's structure or ground state is in some doubt; see the notes after the results.", "values": {"unscreened_plasma_energy_of_free_electrons_eV": 5.26, "lowest_plasmon_eV": null, "interband_onset_eV": null, "reflectance_percent": {"450 nm": 61, "550 nm": 60, "633 nm": 65, "650 nm": 66}, "permittivity_at_633_nm": {"ε1": -9.9, "ε2": 17}, "interband_ε2": {"0.5 eV": 113, "0.75 eV": 65, "1 eV": 43, "1.25 eV": 32, "1.5 eV": 24, "2 eV": 17, "3 eV": 11, "5 eV": 6.3}, "plasmonic_quality_−ε1/ε2_at_633_nm": 0.57, "colour_CIELAB": {"L*": 83, "a*": 3, "b*": 0, "C*": 3}, "sunlight_absorbed_by_an_opaque_piece_percent": 29, "daylight_through_a_10_nm_film_percent": 25, "absorption_of_a_small_sphere_in_water_um2_per_um3": {"400 to 700 nm": 17, "700 to 1350 nm": 3.6}, "mean_interband_ε2_from_800_to_2500_nm": 51}, "structure": {"cell": {"a": 7.008}, "sites": [["Ni", "4a", 0, 0, 0], ["Ni", "24d", 0, 0.25, 0.25], ["Al", "4b", 0.5, 0.5, 0.5]], "relaxed_in": "r²SCAN", "starting_structure": "a calculated one from the Alexandria database"}, "ground_state": {"method": "r²SCAN", "program": "dft", "energy_above_hull_meV_per_atom": 23, "magnetic_order": "ferromagnetic"}, "notes_on_the_results": {"notes": ["The DFT code chose how many empty bands to sum for the spectrum, and its ε₁ includes the higher ones' part at each photon energy. The spectrum's run starts from the saved density of an earlier SCF, which was checked to have the ground state's energy and moments. That SCF may have taken several tries, with other starts or solvers. Those count in the run's time, but not in its input, iterations or warnings.", "The mean ε₁ first rises through zero at 4.68 eV, but with an ε₂ of 4.8 that is too damped to count as a plasmon. With such a loss a zero counts only if its width is under a fifth of its energy, and this one's width is 1.69 eV. The mean ε has no plasmon up to 24 eV.", "Up to 8 eV, the mean ε₂ of the transitions between bands has a local peak of 7.9 at 5.8 eV. It is already over 1 at 0.3 eV, the lowest energy that is looked at, so no onset is given.", "Between 0.5 and 5 eV, a small sphere of it in water absorbs with its most prominent peak at 4.25 eV, where its cross-section for each volume is 81 μm² per μm³ and ε is −1.9 + 5.1i. The sphere's plasmon needs ε₁ near −3.5 and a small ε₂.", "The remaining notes are on the crystal's structure and ground state.", "Another structure of this formula, one from Alexandria in space group I4/mmm, lies 6 meV per atom below the crystal."]}, "run_times": {"this_property": ["r²SCAN single point with independent-particle optics (8 atoms, 1,024 k-points, k·p interpolation between the k-points, spin-polarised): 6.3 min on 16 vCPUs (Intel Xeon)."]}}